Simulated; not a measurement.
{"material": "amorphous HfSrO₃ on InGaP₂", "family": "amorphous insulators on silicon, germanium and other cubic channels", "design": {"channel": "InGaP2", "host": "Hf", "guest": "Sr", "share": 0.5, "nitrogen": 0}, "what": "one cell of amorphous HfSrO₃", "formula": "Hf20Sr20O60", "method": "Quenched from the melt with the learned potential PET-MAD, which also gave the vibrations, and relaxed with its cell in r²SCAN (our DFT code). The gap with vibrations is from one snapshot, so its difference from the gap at rest is noisy. A gap is at Γ. It passes over one filled level for every 20 anions, and up to as many empty ones that are spread over fewer than ten atoms. The optical permittivity is from r²SCAN in VASP.", "check_against_measurements": {"summary": "This method failed its check, against internal photoemission from one group on 12 channels and photoemission from seven groups on silicon. Between channels, a change in the insulator's conduction edge over the channel's valence edge was 0.68 eV off (root mean square), where 0.5 was allowed and predicting no change gives 0.70. A change of insulator was 0.69 eV off for electrons, against 0.64, and 0.87 for holes, against 0.92. Without silica, both were about twice as far off as predicting no change. Against internal photoemission, the conduction edges of insulators other than silica lay 0.5 eV too low on silicon, on average, and 0.5 eV too high on germanium. Barriers for holes were 0.7 eV too high on average, and Al₂O₃'s and HfO₂'s on silicon 0.9 to 2.3 eV too high. Nine of the alloy channels weren't compared, SiGe among them. The channel's gap, which the barrier for electrons subtracts, is unchecked, as are the density, the permittivity and the bonds.", "properties": {}}, "caveats": ["By our own rule, a cell is partly crystallised if its cations' strongest Bragg peak is over half a perfect crystal's. Glassy ones have 0.15 to 0.4 of it, and some lie between.", "The hybrid's gaps of these glasses can miss those of real films by about 2 eV either way. Silica's is 9.9 eV against a measured 8.9 (Afanas'ev and Stesmans, 2000)."], "quench_ps": 14.1, "partly_crystallised": false, "density_g_cm3": 6.309, "optical_permittivity_zz": 3.341, "gap_ev": {"r2scan": 3.694, "hse06": 4.656, "dielectric_dependent_pbe0": 5.814, "dielectric_dependent_pbe0_with_vibrations": 5.668}, "cations": {"Hf": {"anions_around": 5.8, "median_bond_angstrom": 2.087}, "Sr": {"anions_around": 6.1, "median_bond_angstrom": 2.559}}, "largest_force_left_ev_angstrom": 0.047, "structure_from_learned_potential": {"lattice_angstrom": [[11.813, 0.0, 0.0], [0.0, 11.813, 0.0], [0.0, 0.0, 11.813]], "sites_fractional": [["O", 0.0613, 0.4005, 0.7038], ["Hf", 0.5462, 0.134, 0.5856], ["Hf", 0.0139, 0.7569, 0.0374], ["O", 0.6224, 0.4399, 0.9708], ["Hf", 0.1897, 0.8237, 0.7734], ["O", 0.425, 0.626, 0.0638], ["Sr", 0.7252, 0.4635, 0.7528], ["Hf", 0.5126, 0.2065, 0.2756], ["O", 0.1945, 0.9784, 0.8486], ["Sr", 0.3046, 0.3887, 0.3116], ["Sr", 0.8315, 0.9742, 0.5963], ["O", 0.1301, 0.224, 0.2661], ["O", 0.845, 0.7932, 0.9862], ["O", 0.1154, 0.1058, 0.0522], ["O", 0.2397, 0.9945, 0.6127], ["Hf", 0.3926, 0.6593, 0.7468], ["O", 0.1666, 0.208, 0.6855], ["O", 0.9733, 0.3645, 0.1706], ["Hf", 0.3058, 0.6433, 0.4838], ["O", 0.7865, 0.0389, 0.0114], ["O", 0.4619, 0.1324, 0.1323], ["Hf", 0.7892, 0.6245, 0.0558], ["O", 0.6391, 0.6679, 0.3679], ["O", 0.6179, 0.1851, 0.4283], ["O", 0.6264, 0.2021, 0.9627], ["O", 0.9405, 0.1046, 0.7324], ["O", 0.2489, 0.6892, 0.8543], ["O", 0.3876, 0.5097, 0.8824], ["O", 0.0432, 0.2412, 0.4852], ["Sr", 0.809, 0.5576, 0.3514], ["Sr", 0.2248, 0.805, 0.2521], ["Sr", 0.5449, 0.557, 0.2222], ["O", 0.4465, 0.7233, 0.5934], ["O", 0.1501, 0.464, 0.9153], ["O", 0.7413, 0.477, 0.5264], ["O", 0.3839, 0.2115, 0.3802], ["Sr", 0.1287, 0.3046, 0.0519], ["O", 0.3615, 0.8571, 0.1167], ["Hf", 0.073, 0.067, 0.2074], ["Sr", 0.4626, 0.309, 0.9997], ["O", 0.1573, 0.681, 0.086], ["O", 0.7343, 0.6233, 0.8833], ["O", 0.5459, 0.5738, 0.7481], ["Sr", 0.5648, 0.5681, 0.5301], ["Hf", 0.6242, 0.0636, 0.0555], ["O", 0.4076, 0.1608, 0.6716], ["Sr", 0.2154, 0.1287, 0.4534], ["Sr", 0.9832, 0.015, 0.9182], ["Hf", 0.9999, 0.2408, 0.6461], ["O", 0.8483, 0.3214, 0.6608], ["Sr", 0.7549, 0.1862, 0.8073], ["Sr", 0.7758, 0.322, 0.0878], ["O", 0.2494, 0.4573, 0.1257], ["Hf", 0.9784, 0.3012, 0.3286], ["O", 0.1707, 0.6186, 0.3914], ["O", 0.7518, 0.5083, 0.1666], ["Sr", 0.3141, 0.0335, 0.0255], ["Sr", 0.5701, 0.8544, 0.3639], ["O", 0.4894, 0.9729, 0.531], ["O", 0.9939, 0.4572, 0.3902], ["O", 0.6202, 0.2871, 0.6344], ["O", 0.8907, 0.358, 0.9005], ["Sr", 0.8139, 0.8967, 0.1727], ["Hf", 0.2717, 0.573, 0.0025], ["O", 0.9248, 0.5904, 0.7345], ["O", 0.6071, 0.9035, 0.1567], ["Hf", 0.7477, 0.3097, 0.524], ["O", 0.6736, 0.1454, 0.2104], ["Hf", 0.771, 0.1173, 0.3532], ["Hf", 0.8618, 0.7244, 0.8239], ["Sr", 0.051, 0.5499, 0.5638], ["Hf", 0.2706, 0.1044, 0.7536], ["Hf", 0.5032, 0.815, 0.0482], ["Hf", 0.5504, 0.5824, 0.9296], ["O", 0.203, 0.7573, 0.6167], ["O", 0.0284, 0.8033, 0.8582], ["O", 0.0252, 0.9039, 0.1212], ["O", 0.3436, 0.8014, 0.4172], ["Hf", 0.9948, 0.4734, 0.8476], ["O", 0.6298, 0.6851, 0.0686], ["O", 0.9206, 0.1157, 0.2679], ["Sr", 0.5822, 0.8849, 0.7678], ["O", 0.9113, 0.6914, 0.1703], ["O", 0.6564, 0.0551, 0.6811], ["O", 0.523, 0.9606, 0.9549], ["O", 0.305, 0.5495, 0.6344], ["Hf", 0.3541, 0.8801, 0.5702], ["O", 0.9485, 0.5984, 0.9666], ["O", 0.4927, 0.7421, 0.8831], ["O", 0.7828, 0.8247, 0.7238], ["O", 0.407, 0.5434, 0.3979], ["Sr", 0.2686, 0.3829, 0.7549], ["O", 0.7562, 0.9544, 0.3824], ["O", 0.4952, 0.3569, 0.2164], ["Sr", 0.0654, 0.5445, 0.2181], ["O", 0.8296, 0.1527, 0.5109], ["O", 0.8051, 0.3069, 0.3516], ["O", 0.3056, 0.2048, 0.8901], ["O", 0.1753, 0.9894, 0.3069], ["O", 0.3635, 0.8507, 0.7434]]}, "structure_after_r2scan": {"lattice_angstrom": [[11.832, -0.303, 0.072], [-0.303, 12.181, -0.18], [0.072, -0.18, 11.484]], "sites_fractional": [["O", 0.0645, 0.3966, 0.7101], ["Hf", 0.5582, 0.123, 0.6011], ["Hf", 0.0129, 0.7575, 0.0413], ["O", 0.6051, 0.4483, 0.9723], ["Hf", 0.1926, 0.8199, 0.7774], ["O", 0.423, 0.6366, 0.0678], ["Sr", 0.716, 0.4541, 0.7563], ["Hf", 0.515, 0.2059, 0.2803], ["O", 0.1949, 0.9788, 0.8419], ["Sr", 0.3061, 0.3822, 0.3081], ["Sr", 0.8394, 0.9765, 0.5955], ["O", 0.1326, 0.2287, 0.2564], ["O", 0.8469, 0.7889, 0.9843], ["O", 0.1109, 0.1052, 0.0416], ["O", 0.2501, 0.9993, 0.6013], ["Hf", 0.3898, 0.6605, 0.7468], ["O", 0.1747, 0.2104, 0.6696], ["O", 0.9742, 0.3581, 0.161], ["Hf", 0.3062, 0.647, 0.4766], ["O", 0.782, 0.0308, 0.0058], ["O", 0.4603, 0.1304, 0.1339], ["Hf", 0.7849, 0.6267, 0.0569], ["O", 0.6438, 0.667, 0.3708], ["O", 0.6191, 0.1799, 0.4374], ["O", 0.6341, 0.2009, 0.9712], ["O", 0.948, 0.1135, 0.7347], ["O", 0.2478, 0.6913, 0.8577], ["O", 0.378, 0.5221, 0.8787], ["O", 0.0499, 0.2491, 0.4774], ["Sr", 0.8103, 0.5665, 0.3598], ["Sr", 0.2177, 0.8137, 0.2573], ["Sr", 0.5434, 0.5544, 0.2191], ["O", 0.4443, 0.7224, 0.59], ["O", 0.1408, 0.4706, 0.9231], ["O", 0.725, 0.4653, 0.5229], ["O", 0.3853, 0.2182, 0.3851], ["Sr", 0.1367, 0.3008, 0.0437], ["O", 0.3544, 0.8567, 0.112], ["Hf", 0.0728, 0.0709, 0.2012], ["Sr", 0.4685, 0.2976, 0.997], ["O", 0.1526, 0.6842, 0.0897], ["O", 0.7314, 0.621, 0.8783], ["O", 0.5393, 0.572, 0.7422], ["Sr", 0.5603, 0.5674, 0.5284], ["Hf", 0.6242, 0.0607, 0.0558], ["O", 0.4227, 0.141, 0.6967], ["Sr", 0.2152, 0.1326, 0.4522], ["Sr", 0.9799, 0.0041, 0.9124], ["Hf", 0.0025, 0.2453, 0.6411], ["O", 0.8585, 0.3309, 0.6539], ["Sr", 0.7667, 0.189, 0.8139], ["Sr", 0.7697, 0.3281, 0.0997], ["O", 0.2492, 0.4645, 0.1295], ["Hf", 0.9797, 0.3012, 0.3222], ["O", 0.1671, 0.6256, 0.3874], ["O", 0.7512, 0.5129, 0.1704], ["Sr", 0.3123, 0.0265, 0.0281], ["Sr", 0.5734, 0.8469, 0.3699], ["O", 0.5011, 0.9655, 0.5397], ["O", 0.9905, 0.4546, 0.3874], ["O", 0.6334, 0.2732, 0.6547], ["O", 0.8695, 0.3706, 0.9003], ["Sr", 0.8086, 0.895, 0.1684], ["Hf", 0.2674, 0.5792, 0.0074], ["O", 0.9288, 0.5858, 0.7318], ["O", 0.6023, 0.9057, 0.1609], ["Hf", 0.7487, 0.3063, 0.5247], ["O", 0.6722, 0.1405, 0.2142], ["Hf", 0.772, 0.1132, 0.3545], ["Hf", 0.8633, 0.7195, 0.8179], ["Sr", 0.0602, 0.5423, 0.5657], ["Hf", 0.2658, 0.1098, 0.752], ["Hf", 0.4981, 0.8147, 0.0501], ["Hf", 0.5458, 0.587, 0.927], ["O", 0.2004, 0.7638, 0.6134], ["O", 0.031, 0.7981, 0.8586], ["O", 0.0244, 0.9065, 0.1201], ["O", 0.3492, 0.8021, 0.4123], ["Hf", 0.9872, 0.476, 0.8506], ["O", 0.6307, 0.6892, 0.0713], ["O", 0.9212, 0.1124, 0.2663], ["Sr", 0.5874, 0.8819, 0.7647], ["O", 0.907, 0.697, 0.1758], ["O", 0.67, 0.0492, 0.6895], ["O", 0.5207, 0.9564, 0.9551], ["O", 0.29, 0.5553, 0.6287], ["Hf", 0.3554, 0.8814, 0.5717], ["O", 0.9441, 0.601, 0.9687], ["O", 0.4954, 0.7412, 0.8795], ["O", 0.7948, 0.8201, 0.7179], ["O", 0.4024, 0.545, 0.3914], ["Sr", 0.2626, 0.3891, 0.7564], ["O", 0.7578, 0.9551, 0.3844], ["O", 0.506, 0.351, 0.2186], ["Sr", 0.0605, 0.5415, 0.212], ["O", 0.8344, 0.1545, 0.5149], ["O", 0.8072, 0.2956, 0.348], ["O", 0.2929, 0.2152, 0.8921], ["O", 0.182, 0.0009, 0.2929], ["O", 0.3647, 0.8493, 0.7457]]}, "run_times": ["r²SCAN and HSE06 on the channel's crystal in our DFT code (8 atoms): 85 s on 16 vCPUs (Intel Xeon).", "melt, quench and vibrations of the glass with PET-MAD, 6 runs (100 atoms): 870 to 2,480 s each on 4 vCPUs (AMD EPYC, Intel Xeon).", "r²SCAN relaxation of the glass in our DFT code, 6 runs (100 atoms): 321 to 1,198 s each on 16 vCPUs (AMD EPYC, Intel Xeon).", "levels of the glass in our DFT code, once with HSE06 and twice with dielectric-dependent PBE0, 6 runs (100 atoms): 383 to 1,085 s each on 16 vCPUs (AMD EPYC, Intel Xeon).", "melt and quench of the insulator on the channel with PET-MAD, 10 runs (225 atoms): 670 to 1,785 s each on 16 vCPUs (AMD EPYC, Intel Xeon).", "r²SCAN relaxation of the stack in our DFT code, 10 runs (225 atoms): 335 to 938 s each on 16 vCPUs (AMD EPYC, Intel Xeon)."]}